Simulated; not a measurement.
{"formula": "Y8NiZn2", "space_group": "C2/m", "property": "magnetic moments under pressure", "method": {"name": "r²SCAN, from cells of slightly less and more volume with the shape and atoms relaxed, at 0 K", "program": "dft", "known_error": "In our tests of r²SCAN on three strongly magnetic metals, the net moment's fall with pressure was within 12% of the measured one in two of them, but three times too small in YFe₂, and in 29 crystals whose d ln m/d ln V was 1 or more, another meta-GGA found no magnetic order in half, and typically differed by a factor of two in the rest."}, "notes": ["The remaining notes are on the crystal's structure and ground state.", "r²SCAN can give a metal moments that are too large, or that the real one lacks, and can choose the wrong order."], "values": {"log_moment_slope_with_log_volume": 1.24, "hydrostatic_bulk_modulus_GPa": 51.1}, "structure": {"cell": {"a": 17.726, "b": 5.118, "c": 6.736, "beta": 106.8}, "sites": [["Y", "4i", 0.0886, 0, 0.4396], ["Y", "4i", 0.1612, 0, 0.9718], ["Y", "4i", 0.2991, 0, 0.6775], ["Y", "4i", 0.4718, 0, 0.2085], ["Ni", "2a", 0, 0, 0], ["Zn", "4i", 0.3152, 0, 0.2713]], "relaxed_in": "r²SCAN", "starting_structure": "a calculated one from the Alexandria database"}, "ground_state": {"method": "r²SCAN", "program": "dft", "energy_above_hull_meV_per_atom": 61, "magnetic_order": "antiferromagnetic"}, "notes_on_the_results": {"notes": ["With 2% less and more volume (steps of 0.02 in ln V), and the shape and atoms relaxed, in the same magnetic order, the pressure changes by +1.06 and −0.99 GPa, which is a bulk modulus of 51.1 GPa. Each 1% of volume changes a by 0.31%, b by 0.32% and c by 0.29%, and the angles too.", "The integral of the spin density's size, which is 0.26 μB per atom, changes by −2.60% when squeezed and by +2.37% when stretched, so d ln m/d ln V is 1.24."]}, "run_times": {"this_property": ["r²SCAN relaxation in a fixed cell, 7 runs (22 atoms, 168 k-points, spin-polarised): from 99 s (2 steps) to 4.6 min (4 steps) on 16 vCPUs (Intel Xeon), summing to 23 min."]}}